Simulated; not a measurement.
{"series": "Crystals of Mg2 with 2 ligands bound by 1 N and 1 O to 2 metal atoms, 2 ligands bound by 2 O", "what_changes": "the ligands, or the crystal's form", "about": "These values are gathered from the members' own records, and the series may have further members that aren't given here. A pair of members is compared in the methods that have both. The methods disagree on it if two put it in opposite orders, each by more than any stated margin, and it's otherwise too close to tell if one is within that margin. Signs are counted likewise. A percentage is null where the mean size is within the margin. Agreement between methods doesn't show that they're right.", "quantities": [{"quantity": "the static energy of sublimation, in kJ/mol", "methods_and_checks": ["Plane-wave PAW DFT in VASP 6.6.1, at 520 eV, without spin–orbit coupling. rev-vdW-DF2 relaxed the crystal, with its cell and in its starting symmetry unless a mode at Γ proved clearly unstable, and the free molecule. r²SCAN-D4, r²SCAN+rVV10 and, in all but the dearest crystals, PBE0-D4 are single points on those structures. The compound is taken to stay this crystal and to evaporate whole: melting, other crystal forms, the loss of a ligand and decomposition weren't calculated, so a value doesn't show that it can be sublimed. In a check against measurements, rev-vdW-DF2 met our marks for enthalpies and temperatures, but missed our mark for changes between like compounds. They're mostly halides, carbonyls, cyclopentadienyls and β-diketonates, with no amide or alkoxide. Some vibrations, single points and gases' shapes were redone after its first scores. On 69 measured crystals the enthalpy's mean error was 13% in rev-vdW-DF2, 13% in r²SCAN-D4, 19% in r²SCAN+rVV10 and 11% in PBE0-D4, with biases of +8%, +3%, +17% and +3%. Part of that is the measurements', as two of one compound differ by 13% on average, in the 39 that have several. In rev-vdW-DF2 the change between 92 like pairs was off by 14 kJ/mol (81% of its mean size), with the right sign in 40 of the 53 changes of 10 kJ/mol or more. On 29, the kelvins at which a measured pressure is reached were off by 8%, 12%, 8% and 12%, in that order of methods, and the pressures by a mean 1.0, 1.6, 1.0 and 1.7 powers of ten. For the 16 metal-organics, hypothetical packings included, log10 of the calculated pressure over the measured one averaged +1.2, +1.9, +0.1 and +2.4, and 9 M(acac)3's entropies of sublimation were 12 to 20% too high, which r²SCAN+rVV10's high enthalpies offset. Hypothetical packings were off by 24% in 25 enthalpies and 15% in 6 temperatures, in rev-vdW-DF2. The worst temperature, ZrBr4's, was off by -44%."], "members": [{"member": "Mg2(dmamp)2(acac)2 (dmamp is CN(C)CC(C)(C)[O-]; acac is CC(=O)C=C(C)[O-]) in P-1, COD 7033272", "note": "Free Mg2(dmamp)2(acac)2 has 1 mode under 15 cm⁻¹ in size. Unless it's only a group's turning, such a mode swings too far in the harmonic model, and each may overstate the pressure two to four times.", "rev-vdW-DF2": 150.5, "r²SCAN-D4": 133.4, "r²SCAN+rVV10": 155.0, "PBE0-D4": 125.9}, {"member": "Mg2(thd)2(dmamp)2 (thd is CC(C)(C)C(=O)C=C([O-])C(C)(C)C; dmamp is CN(C)CC(C)(C)[O-]) in P-1, COD 7033273", "note": "Free Mg2(thd)2(dmamp)2 has 2 modes under 15 cm⁻¹ in size. Unless it's only a group's turning, such a mode swings too far in the harmonic model, and each may overstate the pressure two to four times.", "rev-vdW-DF2": 172.9, "r²SCAN-D4": 148.6, "r²SCAN+rVV10": 177.3, "PBE0-D4": 139.8}], "agreement": {"margin": 2.0, "all methods": {"on_each_member's_sign": {"agree": 2, "disagree": 0}, "on_each_pair's_order": {"agree": 1, "disagree": 0}}, "r²SCAN-D4 against rev-vdW-DF2": {"on_each_member's_sign": {"agree": 2, "disagree": 0}, "on_each_pair's_order": {"agree": 1, "disagree": 0}, "mean_difference": -20.7, "mean_absolute_difference_as_percent_of_the_mean_size": 12.8, "mean_absolute_difference_in_changes_between_members_as_percent_of_their_mean_size": 32.1}, "r²SCAN+rVV10 against rev-vdW-DF2": {"on_each_member's_sign": {"agree": 2, "disagree": 0}, "on_each_pair's_order": {"agree": 1, "disagree": 0}, "mean_difference": 4.45, "mean_absolute_difference_as_percent_of_the_mean_size": 2.8, "mean_absolute_difference_in_changes_between_members_as_percent_of_their_mean_size": 0.4}, "PBE0-D4 against rev-vdW-DF2": {"on_each_member's_sign": {"agree": 2, "disagree": 0}, "on_each_pair's_order": {"agree": 1, "disagree": 0}, "mean_difference": -28.8, "mean_absolute_difference_as_percent_of_the_mean_size": 17.8, "mean_absolute_difference_in_changes_between_members_as_percent_of_their_mean_size": 37.9}}}, {"quantity": "the temperature at which the crystal's vapour pressure is 133 Pa, in K", "methods_and_checks": ["Plane-wave PAW DFT in VASP 6.6.1, at 520 eV, without spin–orbit coupling. rev-vdW-DF2 relaxed the crystal, with its cell and in its starting symmetry unless a mode at Γ proved clearly unstable, and the free molecule. r²SCAN-D4, r²SCAN+rVV10 and, in all but the dearest crystals, PBE0-D4 are single points on those structures. The compound is taken to stay this crystal and to evaporate whole: melting, other crystal forms, the loss of a ligand and decomposition weren't calculated, so a value doesn't show that it can be sublimed. Every method shares rev-vdW-DF2's harmonic vibrations. The crystal has no thermal expansion or disorder, which overstates the entropy of sublimation and the pressure. The gas is ideal, with one conformer and any mirror image. Above its melting point the real pressure is the liquid's, which is lower. In a check against measurements, rev-vdW-DF2 met our marks for enthalpies and temperatures, but missed our mark for changes between like compounds. They're mostly halides, carbonyls, cyclopentadienyls and β-diketonates, with no amide or alkoxide. Some vibrations, single points and gases' shapes were redone after its first scores. On 69 measured crystals the enthalpy's mean error was 13% in rev-vdW-DF2, 13% in r²SCAN-D4, 19% in r²SCAN+rVV10 and 11% in PBE0-D4, with biases of +8%, +3%, +17% and +3%. Part of that is the measurements', as two of one compound differ by 13% on average, in the 39 that have several. In rev-vdW-DF2 the change between 92 like pairs was off by 14 kJ/mol (81% of its mean size), with the right sign in 40 of the 53 changes of 10 kJ/mol or more. On 29, the kelvins at which a measured pressure is reached were off by 8%, 12%, 8% and 12%, in that order of methods, and the pressures by a mean 1.0, 1.6, 1.0 and 1.7 powers of ten. For the 16 metal-organics, hypothetical packings included, log10 of the calculated pressure over the measured one averaged +1.2, +1.9, +0.1 and +2.4, and 9 M(acac)3's entropies of sublimation were 12 to 20% too high, which r²SCAN+rVV10's high enthalpies offset. Hypothetical packings were off by 24% in 25 enthalpies and 15% in 6 temperatures, in rev-vdW-DF2. The worst temperature, ZrBr4's, was off by -44%."], "members": [{"member": "Mg2(dmamp)2(acac)2 (dmamp is CN(C)CC(C)(C)[O-]; acac is CC(=O)C=C(C)[O-]) in P-1, COD 7033272", "note": "Free Mg2(dmamp)2(acac)2 has 1 mode under 15 cm⁻¹ in size. Unless it's only a group's turning, such a mode swings too far in the harmonic model, and each may overstate the pressure two to four times.", "rev-vdW-DF2": 433.0, "r²SCAN-D4": 382.0, "r²SCAN+rVV10": 447.0, "PBE0-D4": 359.0}, {"member": "Mg2(thd)2(dmamp)2 (thd is CC(C)(C)C(=O)C=C([O-])C(C)(C)C; dmamp is CN(C)CC(C)(C)[O-]) in P-1, COD 7033273", "note": "Free Mg2(thd)2(dmamp)2 has 2 modes under 15 cm⁻¹ in size. Unless it's only a group's turning, such a mode swings too far in the harmonic model, and each may overstate the pressure two to four times.", "rev-vdW-DF2": 467.0, "r²SCAN-D4": 399.0, "r²SCAN+rVV10": 479.0, "PBE0-D4": 375.0}], "agreement": {"margin": 5.0, "all methods": {"on_each_member's_sign": {"agree": 2, "disagree": 0}, "on_each_pair's_order": {"agree": 1, "disagree": 0}}, "r²SCAN-D4 against rev-vdW-DF2": {"on_each_member's_sign": {"agree": 2, "disagree": 0}, "on_each_pair's_order": {"agree": 1, "disagree": 0}, "mean_difference": -59.5, "mean_absolute_difference_as_percent_of_the_mean_size": 13.2, "mean_absolute_difference_in_changes_between_members_as_percent_of_their_mean_size": 50.0}, "r²SCAN+rVV10 against rev-vdW-DF2": {"on_each_member's_sign": {"agree": 2, "disagree": 0}, "on_each_pair's_order": {"agree": 1, "disagree": 0}, "mean_difference": 13.0, "mean_absolute_difference_as_percent_of_the_mean_size": 2.9, "mean_absolute_difference_in_changes_between_members_as_percent_of_their_mean_size": 5.9}, "PBE0-D4 against rev-vdW-DF2": {"on_each_member's_sign": {"agree": 2, "disagree": 0}, "on_each_pair's_order": {"agree": 1, "disagree": 0}, "mean_difference": -83.0, "mean_absolute_difference_as_percent_of_the_mean_size": 18.4, "mean_absolute_difference_in_changes_between_members_as_percent_of_their_mean_size": 52.9}}}]}